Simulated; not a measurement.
{"formula": "Sr2CrN3", "space_group": "P-1", "property": "point defect", "of": {"defect": "O on N's site", "site": ["N", "2i", 0.4003, 0.8377, 0.909]}, "method": {"name": "r²SCAN supercell at one k-point, searched from several starting structures in PBEsol, relaxed in VASP, given its energies by single points in our DFT code, corrected for its size, and set against HSE06's band edges", "program": "VASP 6.6.1 for the supercells' structures, with our DFT code for their energies, our DFT code for the band edges and the permittivity, and pydefect 0.10.1 for the correction", "known_error": "Twenty donors' levels were 0.15 eV from measured ones on average, but the seven deeper than 0.1 eV were 0.4 off and the worst 1.4; formation energies were 0.5 eV off for Schottky and Frenkel pairs, nearly all in halides, and a like calculation of neutral oxygen vacancies was 0.8 eV off. All those tests but the oxygen vacancies' had VASP's energies for the supercells, and not our DFT code's. The cells weren't relaxed again in our DFT code, which would usually change the energies only slightly. A capture's relaxation and emission peak are more sensitive to that."}, "caution": "Some of these results are doubtful; see the notes after them.", "structure": {"cell": {"a": 5.716, "b": 5.952, "c": 6.644, "alpha": 72.94, "beta": 67.99, "gamma": 64.38}, "sites": [["Sr", "2i", 0.0839, 0.1851, 0.1699], ["Sr", "2i", 0.3416, 0.557, 0.3032], ["Cr", "2i", 0.3617, 0.0575, 0.6819], ["N", "2i", 0.1327, 0.3542, 0.7372], ["N", "2i", 0.3089, 0.9163, 0.4923], ["N", "2i", 0.4003, 0.8377, 0.909]], "relaxed_in": "r²SCAN", "starting_structure": "a measured one from the Crystallography Open Database"}, "values": {"host_band_gap_eV": 1.95, "stable_charges": [1, 0], "further_charges_may_be_stable": true, "transition_levels": [{"charges": "+1/0", "above_valence_band_eV": 1.07, "below_conduction_band_eV": 0.89}], "formation_energy_with_fermi_level_at_valence_band_top_eV": {"+1": -0.32, "0": 0.75, "-1": 3.27}, "formation_energy_with_fermi_level_in_mid_gap_eV": 0.66, "growth_for_these_energies": {"favours_the_defect": "most", "chemical_potentials_from_elements_at_0_K_eV": {"O": -4.56, "N": -1.03}, "in_equilibrium_with": ["solid CrN from the Materials Project", "solid SrO from the Materials Project"]}, "unpaired_electrons": {"+1": 0, "0": 1}, "capture_of_a_carrier": {"charge_before": 0, "captures": "hole", "zero_phonon_line_eV": 1.07, "relaxation_energy_eV": 0.44, "mean_phonon_energy_meV": 73, "huang_rhys_factor": 6.0, "classical_barrier_to_nonradiative_capture_eV": 0.22, "emission_peak_if_radiative_eV": 0.63, "emission_width_at_300_K_eV": 0.45}}, "ground_state": {"method": "r²SCAN", "program": "our DFT code", "energy_above_hull_meV_per_atom": 0, "magnetic_order": "none"}, "notes_on_the_results": {"notes": ["Charges from +1 to −1 were calculated, in a supercell of 60 atoms whose images lie 9.5 Å apart. There, at one mean-value k-point, away from Γ, VASP relaxed ten defect structures with PBEsol, and then, with r²SCAN, the best at each charge that the defect held. A relaxation stops, often at its first step in the second functional, once it is predicted to gain under 4 meV more in the first or 8 meV in the second, and that gain is counted. One that runs out of steps may have up to 50 meV left. The size correction (after Kumagai and Oba) uses a static permittivity of 14.7 to 16.5 by axis. Of three sites it is on the one that is lowest at a charge of +1, by 0.04 and 0.47 eV in PBEsol. Its other charges were started only there, and on another site its levels may differ.", "Aligned by the mean electrostatic potential, HSE06's valence-band top lies 0.69 eV below r²SCAN's, and its conduction-band bottom 0.34 eV above r²SCAN's, whose gap is 0.93 eV with the supercell's settings. Unless it is said below, a deep level stays put while those edges move, so its depth changes by that edge's shift.", "The formation energies and levels are from single points in our DFT code with r²SCAN, at the same k-point, on the structures that VASP relaxed: the perfect cell's and the defect's at charges of +1, 0 and −1. The elements' energies are our DFT code's too, as the chemical potentials are. The structures, the spins, the orbitals that decide which states count and the relaxation that follows a capture are VASP's. So are r²SCAN's own gap and band edges above, and the energy by which the perfect crystal traps a carrier, which therefore compares only roughly with the energies here.", "At a charge of +1, it has 1 Cr at 1.76 Å, where N had 1 Cr at 1.70 Å. At a charge of 0, with one unpaired electron and 68% of the atoms' spin on one Cr, it has 1 Cr at 1.84 Å, where N had 1 Cr at 1.70 Å.", "At a charge of 0 the defect can capture a hole from the valence-band top, which frees 1.07 eV. The atoms then move, by 1.5 amu^½ Å in mass-weighted distance, and give 0.44 eV to phonons, so the emission peaks at 0.63 eV. Of that relaxation, 0.17 eV is the correction for the cell's size, mostly for the ions' polarisation beyond it. The motion and its forces are only those within the cell. By the forces that set off that motion, the phonons' mean energy is 73 meV, and so the Huang–Rhys factor is 6.0. That makes the band 0.42 eV wide at half its height in the cold, and 0.45 eV at 300 K. The two states' parabolas cross 0.22 eV up, which is the classical barrier to capture without light. Any error in HSE06's gap passes into these energies. Stiff modes rule the phonons' mean energy, so the Huang–Rhys factor is a lower bound. The hole is taken from its band's edge, though by this method it first traps itself in this crystal, by 0.28 eV, which would lower the zero-phonon line by as much. In our tests in GaN, this method's emission peaks were 0.15 to 0.9 eV too low.", "At a charge of −1 the extra electrons spread widely from each of the search's usual starting structures that settled in PBEsol, whose conduction band lies too low. So three distorted starting structures were relaxed again at a k-point where that band lies 0.24 eV higher. None gave a settled structure with those electrons localised in the gap. A DX centre isn't ruled out.", "N₂ and O₂ are taken as no richer than at 1000 K and 1 bar, and all else is at 0 K. With the Fermi level less than 0.32 eV above the valence-band top its energy is below zero, so it would form until it had pushed the Fermi level back.", "At a charge of −1, where it isn't stable, the last carriers may be the band's own, which only so small a cell holds near the defect. Only the nearest neighbours are listed, so longer bonds may be left out.", "The remaining notes are on the crystal's structure and ground state.", "At its size, the gap in r²SCAN is typically 20 to 40% too narrow, by our tests, and can be under half the real one."]}, "run_times": {"this_property": ["Our DFT code, r²SCAN single point, 5 runs: from 9 s (12 atoms, 48 k-points) to 46 s (60 atoms, 1 k-point, spin-polarised) on 4 vCPUs, summing to 1.8 min.", "Our DFT code, HSE06 single point with band energies (12 atoms, 100 k-points, bands at 6 k-points): 2.6 min on 16 vCPUs (AMD EPYC).", "Our DFT code, r²SCAN single point with band energies (12 atoms, 100 k-points, bands at 4 k-points): 16 s on 4 vCPUs (AMD EPYC).", "Our DFT code, r²SCAN DFPT Γ-point phonons, permittivity and Born charges with their ground state (12 atoms, 120 k-points, further k-points of its own for the field's response): 59 s on 16 vCPUs (AMD EPYC).", "pydefect, finite-size charge corrections, 12 runs: 2 to 3 s each on 4 vCPUs (Intel Xeon), summing to 25 s.", "Its runs, timed or not, include those on the perfect crystal, and any on an element, but not those behind its hull of competing phases."]}}